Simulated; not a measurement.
{"formula": "KCd2P3O10", "space_group": "P2_1/m", "property": "orbital make-up of the electronic states", "method": {"name": "r²SCAN, with Löwdin's projections of the states", "program": "our DFT code", "known_error": "In our tests on 61 crystals, our DFT code and VASP agreed within 0.05 eV on a centre and 1 point on a share nine times in ten, but another choice of orbitals often changes a share by 10 to 60% of itself, and typically moves a centre by 0.1 eV, or by 0.3 for an early metal's d and 0.7 for a metal's p."}, "notes": ["Our DFT code projects the states on free atoms' orbitals, made orthogonal by Löwdin's method, and our own script averages over energy, so counts and shares are approximate.", "A shell's centre is the mean energy of the middle 80% of its filled states, over all its element's atoms, and its marks are the means around their 10% and 90% points. Its count includes its share of the bonds, so a formally empty shell has one too.", "What a shell has below the lowest energy that is counted, as in the 2s bands of N, O and F, is left out, so its count can be short.", "In our tests against measurement (in arXiv:1505.05245 and arXiv:2007.11150), r²SCAN put the d states of Zn and Cd 1.6 to 3.2 eV too high.", "Energies are from the valence-band top, and states are counted down to −12 eV, or −17 for K 3p and Cd 4d. A shell may have gaps between its marks, so its centre is a mean and needn't be a level. Weight in a distant band can pull a mark far out, and the centre too.", "The shares of the highest filled and the lowest empty state are means over any states that are degenerate with them. Those within 0.3 eV can differ, since a flatter band nearby can outweigh that state.", "The remaining notes are on the crystal's structure and ground state.", "The gap in r²SCAN is typically 20 to 30% too narrow, by our tests."], "caution": "Some of these results are doubtful; see the notes after them.", "structure": {"cell": {"a": 5.366, "b": 12.057, "c": 6.762, "beta": 106.84}, "sites": [["K", "2e", 0.2476, 0.25, 0.0184], ["Cd", "4f", 0.3461, 0.5967, 0.31], ["P", "2e", 0.0717, 0.25, 0.4949], ["P", "4f", 0.2065, 0.565, 0.7832], ["O", "2e", 0.3535, 0.25, 0.6209], ["O", "2e", 0.8718, 0.25, 0.6112], ["O", "4f", 0.0348, 0.1458, 0.3471], ["O", "4f", 0.0744, 0.0429, 0.7997], ["O", "4f", 0.3278, 0.6257, 0.9828], ["O", "4f", 0.3964, 0.5572, 0.6519]], "relaxed_in": "r²SCAN", "starting_structure": "a calculated one from the Open Quantum Materials Database"}, "values": {"filled_shells": {"K 3p": {"electrons_per_atom": 6.0, "centre_eV": -11.03, "lower_mark_eV": -11.1, "upper_mark_eV": -10.9}, "Cd 4d": {"electrons_per_atom": 10.0, "centre_eV": -5.83, "lower_mark_eV": -6.8, "upper_mark_eV": -3.7}, "P 3p": {"electrons_per_atom": 1.1, "centre_eV": -5.41, "lower_mark_eV": -9.7, "upper_mark_eV": -2.2}, "O 2p": {"electrons_per_atom": 5.1, "centre_eV": -2.92, "lower_mark_eV": -7.0, "upper_mark_eV": -0.5}}, "shares_within_0.3_eV_of_the_valence_band_top_percent": {"O 2p": 96, "Cd 4d": 3, "the rest": 2}, "shares_within_0.3_eV_of_the_conduction_band_bottom_percent": {"O 2p": 4, "P 3p": 1, "the rest": 95}, "shares_of_the_highest_filled_state_percent": {"O 2p": 96, "Cd 4d": 2, "the rest": 1}, "shares_of_the_lowest_empty_state_percent": {"O 2p": 2, "P 3p": 1, "the rest": 97}}, "ground_state": {"method": "r²SCAN", "program": "our DFT code", "energy_above_hull_meV_per_atom": 0, "magnetic_order": "none"}, "notes_on_the_results": {"notes": ["The highest energy at which K 3p holds most of the states is −10.94 eV, and the next band begins 0.20 eV above that.", "The rest of the states lies in shells that aren't named, such as most elements' outer s, or in no orbital, as between the atoms. At the conduction-band bottom it is so large that the named shells are a poor description. Most metals' empty p shells aren't projected on, so their neighbours' counts and shares take in part of that weight."]}, "run_times": {"this_property": ["Our DFT code, r²SCAN single point with density of states (32 atoms, 60 k-points, 495-point k-mesh for the density of states): 70 s on 16 vCPUs (Intel Xeon)."]}}